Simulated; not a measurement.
{"reaction": "GaBr3(PH3) → GaBr3 + PH3", "what": "Loss of PH3 from tribromo(phosphine)gallium as a neutral molecule, in the gas", "ligands": {"PH3": "phosphine"}, "about": "Each species is calculated as one uncharged molecule in vacuum, in its lowest form found, whatever its form in a real solid, liquid or vapour. Molecules are chosen to fill series, and some have never been made.", "series": ["Loss of PH3 from MBr3(PH3) as a neutral molecule, in the gas", "Loss of L from GaBr3L as a neutral molecule, in the gas", "Loss of PH3 from Ga(PH3)Z3 as a neutral molecule, in the gas"], "method": {"program": "The DFT code, in Gaussian basis sets, with all electrons and scalar relativity (X2C).", "structures": "Shapes, conformers and spins were searched with the learned potential OrbMol-v2. The lowest few of each spin were then relaxed in PBE0-D3(BJ), which also gave the harmonic vibrations. That used x2c-TZVPPall on C and H, and the energies' basis on other atoms.", "energies": "Single points on those structures, each with a search for lower electronic states, in x2c-TZVPPall (quadruple zeta from K on) with added diffuse functions, and with no counterpoise correction. Open shells are unrestricted, and so is a singlet where that lowers it. Each species has the spin that is lowest in ωB97M-V, which is the main method. ωB97M(2) is a double hybrid.", "CCSD(T)": "On restricted Hartree–Fock orbitals, in x2c-TZVPPall, plus MP2's change on going to x2c-QZVPPall with added diffuse functions. Hf to Hg instead have cc-pwCVTZ-PP and cc-pwCVQZ-PP, with core potentials. The valence is correlated, with any shells just under it, and the rest is frozen. It isn't extrapolated to a complete basis.", "thermal_terms": "An ideal gas at 1 bar, of rigid rotors with PBE0-D3(BJ)'s unscaled harmonic vibrations. The entropy of modes under about 100 cm⁻¹ is damped by Grimme's formula. Only one conformer counts, so entropies and free energies of floppy molecules are rough. All the methods share these terms, and the spin–orbit shift.", "charges_and_bond_orders": "Intrinsic charges and spin populations come from the DFT code's own form of intrinsic atomic orbitals, and bond orders are Wiberg–Mayer indices in similar orbitals.", "spin_orbit_coupling": "Only degenerate radicals' first-order lowering is counted, from their PBE0 orbitals, or for a free atom from the DFT code's built-in PBE atom."}, "check_against_measurements": "On 25 measured binding enthalpies of neutral ligands (mostly CO on transition metals, and amines and ethers on group 13), ωB97M-V is off by a mean of 13 kJ/mol (12%), and misses the marks that were set beforehand. Its changes between like molecules are 52% off, and 23 of the 27 clear ones have the right sign. The other methods' mean errors are PBE0-D3(BJ) 14% (a miss), r²SCAN-D4 17% (a miss), ωB97M(2) 27% (a miss), CCSD(T) 9.9% on 18. CCSD(T)'s leaves out 2 cases with a free Cu atom or opposed spins, withheld by a rule made after this check showed that such values can be far off.", "check_of_the_search": "Of 139 random reactions that were searched again, with 2.5 times the effort and other random starts, 0 of 263 species and 2 of 32 saddles came out over 4 kJ/mol lower. The largest fall in a barrier was 41 kJ/mol (13%). The reaction enthalpies moved by a mean of 0.1 kJ/mol (0.04%). That leaves out 1 whose repeat hadn't ended.", "products_less_reactants": {"enthalpy_at_298_K_kJ_per_mol": {"ωB97M-V": 58.0, "PBE0-D3(BJ)": 67.8, "r²SCAN-D4": 64.2, "ωB97M(2)": 61.9, "CCSD(T)": 60.9}, "agreement": "The 5 values agree on its sign. They span 10 kJ/mol, or 17% of ωB97M-V's.", "its_parts_kJ_per_mol": {"ωB97M-V electronic energy": 65.5, "spin–orbit shift": 0.0, "PBE0-D3(BJ) zero-point energy": -7.8, "heating to 298 K": 0.3}, "PBE0-D3(BJ)_entropy_at_298_K_J_per_mol_K": 138, "ωB97M-V_Gibbs_energy_at_1_bar_kJ_per_mol": {"298 K": 17, "500 K": -13, "700 K": -42}, "D3(BJ)_dispersion's_part_of_PBE0's_value_kJ_per_mol": 13.3}, "the_broken_bond_in_PBE0-D3(BJ)": {"ligand": "PH3", "distances_Å": {"Ga–P": 2.476}, "bond_order": 0.56, "relaxed_force_constant_N_per_m": 67, "ligand's_intrinsic_charge_e": 0.38, "ligand's_Bader_charge_e": 0.21, "electronic_energy_to_part_the_unrelaxed_fragments_kJ_per_mol": 107, "their_relaxation_afterwards_kJ_per_mol": {"the rest": -21, "the ligand": -11}}, "ceilings_on_the_rate": {"method": "A rough ceiling, as no path was searched: the equilibrium constant, times the rate at which the two products would rejoin if every collision of hard spheres 5 Å across did so, and at most kT/h. A barrier to rejoining, a change of spin or the need to line up makes the real rate lower, perhaps by powers of ten. It's the forward rate alone, in the high-pressure limit, so a small molecule at a reactor's pressure can be far slower, and a surface far faster. The rates aren't checked against measurements, and an error of 10 kJ/mol changes one 8-fold at 300 °C. The methods share their entropies, whose error can be tenfold too, and isn't in the spread.", "200 °C": {"log10_of_the_rate_per_s": {"ωB97M-V": 10.8, "PBE0-D3(BJ)": 9.7, "r²SCAN-D4": 10.1, "ωB97M(2)": 10.4, "CCSD(T)": 10.5}, "spread_across_methods_in_powers_of_ten": 1.1, "in_ωB97M-V": {"set_by": "the products' parting", "ΔH_kJ_per_mol": 56, "log10_of_the_prefactor_of_exp(−ΔH/RT)_per_s": 16.9}}, "300 °C": {"log10_of_the_rate_per_s": {"ωB97M-V": 11.9, "PBE0-D3(BJ)": 11.0, "r²SCAN-D4": 11.4, "ωB97M(2)": 11.6, "CCSD(T)": 11.7}, "spread_across_methods_in_powers_of_ten": 0.9, "in_ωB97M-V": {"set_by": "the products' parting", "ΔH_kJ_per_mol": 54, "log10_of_the_prefactor_of_exp(−ΔH/RT)_per_s": 16.9}}, "400 °C": {"log10_of_the_rate_per_s": {"ωB97M-V": 12.7, "PBE0-D3(BJ)": 11.9, "r²SCAN-D4": 12.2, "ωB97M(2)": 12.4, "CCSD(T)": 12.5}, "spread_across_methods_in_powers_of_ten": 0.8, "in_ωB97M-V": {"set_by": "the products' parting", "ΔH_kJ_per_mol": 53, "log10_of_the_prefactor_of_exp(−ΔH/RT)_per_s": 16.8}}}, "species": [{"species": "GaBr3(PH3)", "name": "tribromo(phosphine)gallium", "formula": "H3Br3GaP", "spin": "singlet", "starts_relaxed": {"by the learned potential": 32, "by DFT, until clearly higher": 4}, "in_PBE0-D3(BJ)": {"bonds_to_the_centre": [{"ligand": "Br", "count": 3, "distances_Å": {"Ga–Br": 2.295}, "bond_order": 0.92, "relaxed_force_constant_N_per_m": 178, "ligand's_intrinsic_charge_e": -0.28}, {"ligand": "PH3", "count": 1, "distances_Å": {"Ga–P": 2.476}, "bond_order": 0.56, "relaxed_force_constant_N_per_m": 67, "ligand's_intrinsic_charge_e": 0.38}], "angles_degrees": {"Br–Ga–Br": [117], "Br–Ga–P": [100]}, "centre's_charge_e": {"intrinsic": 0.47, "Bader": 1.39}, "dipole_moment_D": 5.49, "highest_filled_level_eV": -8.02, "orbital_gap_eV": 6.44, "zero_point_energy_kJ_per_mol": 77.8, "entropy_at_298_K_J_per_mol_K": 427, "strongest_harmonic_infrared_bands_[cm⁻¹,km/mol]": [[105, 13], [226, 21], [315, 98], [401, 20], [966, 79]], "atoms_Å": "Ga 0.000 0.000 0.000; Br 1.611 0.571 -1.531; Br -0.795 -2.151 -0.087; Br 0.127 0.988 2.067; P -1.941 1.215 -0.943; H -2.337 0.871 -2.248; H -3.163 1.103 -0.256; H -1.828 2.612 -1.060"}}, {"species": "GaBr3", "name": "gallium tribromide", "formula": "Br3Ga", "spin": "singlet", "starts_relaxed": {"by the learned potential": 16, "by DFT, until clearly higher": 3}, "in_PBE0-D3(BJ)": {"bonds_to_the_centre": [{"ligand": "Br", "count": 3, "distances_Å": {"Ga–Br": 2.251}, "bond_order": 1.05, "relaxed_force_constant_N_per_m": 221, "ligand's_intrinsic_charge_e": -0.2}], "angles_degrees": {"Br–Ga–Br": [120]}, "centre's_charge_e": {"intrinsic": 0.61, "Bader": 1.4}, "dipole_moment_D": 0.0, "highest_filled_level_eV": -8.67, "orbital_gap_eV": 6.29, "zero_point_energy_kJ_per_mol": 7.2, "entropy_at_298_K_J_per_mol_K": 355, "strongest_harmonic_infrared_bands_[cm⁻¹,km/mol]": [[111, 4], [349, 129]], "atoms_Å": "Ga 0.000 0.000 0.000; Br 0.598 -1.378 -1.676; Br -0.030 2.226 -0.329; Br -0.569 -0.849 2.005"}}, {"species": "PH3", "name": "phosphine", "formula": "H3P", "smiles": "P", "spin": "singlet"}], "run_times": ["search over shapes, conformers and spins, with the learned potential OrbMol-v2, 3 runs (4 to 8 atoms): 8 to 36 s each on 4 vCPUs (AMD EPYC, Intel Xeon).", "PBE0-D3(BJ) relaxations and vibrations, in the DFT code (8 atoms): 535 s on 8 vCPUs (AMD EPYC).", "single points in four functionals, with PBE0's charges and bond orders, in the DFT code (8 atoms): 84 s on 8 vCPUs (AMD EPYC).", "PBE0-D3(BJ) relaxations and vibrations, in the DFT code, 2 runs (4 atoms): 8 to 244 s each on 4 vCPUs (AMD EPYC).", "single points in four functionals, with PBE0's charges and bond orders, in the DFT code, 2 runs (4 atoms): 8 to 42 s each on 4 vCPUs (AMD EPYC).", "CCSD(T) in a triple-zeta basis, and MP2 in a quadruple-zeta one, in the DFT code, 2 runs (4 to 8 atoms): 26 to 124 s each on 16 vCPUs (AMD EPYC).", "CCSD(T) in a triple-zeta basis, and MP2 in a quadruple-zeta one, in the DFT code (4 atoms): 4 s on 4 vCPUs (AMD EPYC).", "PBE0-D3(BJ) single points of the two unrelaxed fragments, in the DFT code (4 atoms): 17 s on 4 vCPUs (AMD EPYC)."]}